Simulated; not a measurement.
{"formula": "Ti4Ni2O", "space_group": "Fd-3m", "property": "phonon spectrum", "method": {"name": "harmonic phonons by finite displacements in r²SCAN", "program": "The DFT code for the forces and phonopy 4.13 for the interpolation, with our own scripts for the force constants and sums", "known_error": "In our tests on crystals that r²SCAN makes magnetic metals, the highest optical frequency at Γ, without any longitudinal shift, was typically 4% from the measured one and at worst 19% (12 crystals), but it gave a stable ferromagnet (hcp Co) a large imaginary mode in two programs."}, "notes": ["Those differ slightly, which adds to the error of any difference between the runs, and can by itself fail a check.", "The force constants are from frozen waves at 3 distinct wavevectors, on a superlattice that is at least 15 Å across.", "The electrons are smeared by 0.15 eV, which weakens any anomaly that comes from the Fermi surface.", "The sums over the modes are given whether or not the crystal survives to each temperature, and leave out anharmonicity, thermal expansion, the electrons' part and the spins' part.", "The k-points can move a metal's low modes far: in our tests a denser mesh raised one by half in one metal, and made a large imaginary one real in another.", "The spectrum is that of this magnetic state, and weak moments that the real metal lacks could hide an instability.", "An instability that the Fermi surface causes between the calculated wavevectors could be missed, as could a weak one to a uniform strain.", "The Debye temperature is that of a Debye spectrum with the same mean frequency, and can lie far from the usual one, which rests on the sound waves.", "The dispersion's lines are in the reciprocal axes of the conventional cell, and run from Γ up to the wave that doubles the primitive cell. A point with * is interpolated, which is least sure for the lowest branches, and can make a real mode imaginary.", "The remaining notes are on the crystal's structure and ground state.", "r²SCAN can give a metal moments that are too large, or that the real one lacks, and can choose the wrong order."], "values": {"has_imaginary_modes": false, "highest_frequency_cm-1": 480, "optical_frequencies_at_gamma_cm-1": [117, 117, 124, 124, 124, 137, 137, 137, 154, 154, 154, 167, 167, 167, 167, 167, 169, 169, 169, 175, 175, 175, 180, 180, 180, 187, 190, 190, 194, 194, 194, 200, 200, 209, 212, 212, 212, 230, 230, 230, 230, 230, 230, 246, 246, 246, 260, 260, 260, 269, 271, 271, 272, 272, 272, 273, 273, 273, 275, 275, 275, 277, 316, 316, 316, 330, 336, 336, 336, 455, 455, 455, 460, 460, 470, 470, 470, 473, 480, 480, 480], "frequencies_at_zone_boundary_cm-1": {"L": [86, 86, 98, 98, 120, 127, 127, 132, 132, 136, 143, 148, 154, 154, 164, 164, 166, 166, 166, 168, 171, 171, 175, 179, 179, 188, 188, 189, 189, 190, 190, 191, 195, 195, 196, 196, 207, 212, 212, 214, 227, 227, 229, 231, 231, 231, 243, 244, 247, 247, 253, 253, 264, 264, 265, 265, 267, 268, 268, 270, 274, 274, 282, 282, 284, 313, 313, 317, 323, 326, 339, 339, 458, 459, 459, 464, 464, 465, 465, 469, 474, 474, 478, 478], "X": [96, 96, 108, 108, 127, 127, 130, 130, 135, 135, 146, 146, 158, 158, 167, 167, 168, 168, 170, 170, 175, 175, 177, 177, 183, 183, 185, 185, 185, 185, 187, 187, 194, 194, 194, 194, 207, 207, 211, 211, 212, 212, 236, 236, 236, 236, 238, 238, 249, 249, 255, 255, 262, 262, 267, 267, 268, 268, 271, 271, 272, 272, 284, 284, 290, 290, 313, 313, 322, 322, 344, 344, 459, 459, 464, 464, 464, 464, 465, 465, 473, 473, 476, 476]}, "dispersion_cm-1": {"(ζ, 0, 0)": {"ζ = 0": [0, 0, 0, 117, 117, 124, 124, 124, 137, 137, 137, 154, 154, 154, 167, 167, 167, 167, 167, 169, 169, 169, 175, 175, 175, 180, 180, 180, 187, 190, 190, 195, 195, 195, 200, 200, 209, 212, 212, 212, 230, 230, 230, 230, 230, 230, 246, 246, 246, 260, 260, 260, 269, 271, 271, 272, 272, 272, 273, 273, 273, 275, 275, 275, 277, 316, 316, 316, 330, 336, 336, 336, 455, 455, 455, 460, 460, 470, 470, 470, 473, 480, 480, 480], "ζ = 1/2*": [58, 58, 97, 119, 119, 120, 124, 130, 134, 134, 134, 151, 151, 158, 163, 163, 164, 164, 171, 171, 171, 174, 178, 178, 179, 182, 182, 186, 189, 191, 191, 193, 193, 194, 196, 196, 206, 206, 213, 213, 219, 219, 233, 233, 236, 242, 250, 250, 252, 252, 255, 257, 258, 263, 263, 264, 267, 271, 272, 272, 272, 275, 275, 284, 284, 314, 314, 317, 322, 327, 340, 340, 456, 458, 458, 460, 461, 469, 469, 469, 472, 478, 478, 478], "ζ = 1": [96, 96, 108, 108, 127, 127, 130, 130, 135, 135, 146, 146, 158, 158, 167, 167, 168, 168, 170, 170, 175, 175, 177, 177, 183, 183, 185, 185, 185, 185, 187, 187, 194, 194, 194, 194, 207, 207, 211, 211, 212, 212, 236, 236, 236, 236, 238, 238, 249, 249, 255, 255, 262, 262, 267, 267, 268, 268, 271, 271, 272, 272, 284, 284, 290, 290, 313, 313, 322, 322, 344, 344, 459, 459, 464, 464, 464, 464, 465, 465, 473, 473, 476, 476]}, "(ζ, ζ, 0)": {"ζ = 0": [0, 0, 0, 117, 117, 124, 124, 124, 137, 137, 137, 154, 154, 154, 167, 167, 167, 167, 167, 169, 169, 169, 175, 175, 175, 180, 180, 180, 187, 190, 190, 195, 195, 195, 200, 200, 209, 212, 212, 212, 230, 230, 230, 230, 230, 230, 246, 246, 246, 260, 260, 260, 269, 271, 271, 272, 272, 272, 273, 273, 273, 275, 275, 275, 277, 316, 316, 316, 330, 336, 336, 336, 455, 455, 455, 460, 460, 470, 470, 470, 473, 480, 480, 480], "ζ = 1/2*": [76, 80, 110, 115, 117, 119, 130, 131, 132, 136, 138, 153, 153, 157, 159, 161, 164, 166, 168, 170, 172, 173, 174, 178, 180, 181, 185, 189, 190, 190, 190, 193, 194, 196, 197, 201, 204, 207, 213, 214, 215, 226, 232, 232, 236, 239, 243, 244, 246, 249, 249, 256, 260, 261, 264, 265, 265, 268, 270, 272, 276, 276, 280, 283, 283, 312, 314, 318, 319, 326, 339, 342, 458, 458, 460, 462, 462, 466, 468, 468, 473, 476, 477, 478], "ζ = 1": [96, 96, 108, 108, 127, 127, 130, 130, 135, 135, 146, 146, 158, 158, 167, 167, 168, 168, 170, 170, 175, 175, 177, 177, 183, 183, 185, 185, 185, 185, 187, 187, 194, 194, 194, 194, 207, 207, 211, 211, 212, 212, 236, 236, 236, 236, 238, 238, 249, 249, 255, 255, 262, 262, 267, 267, 268, 268, 271, 271, 272, 272, 284, 284, 290, 290, 313, 313, 322, 322, 344, 344, 459, 459, 464, 464, 464, 464, 465, 465, 473, 473, 476, 476]}, "(ζ, ζ, ζ)": {"ζ = 0": [0, 0, 0, 117, 117, 124, 124, 124, 137, 137, 137, 154, 154, 154, 167, 167, 167, 167, 167, 169, 169, 169, 175, 175, 175, 180, 180, 180, 187, 190, 190, 195, 195, 195, 200, 200, 209, 212, 212, 212, 230, 230, 230, 230, 230, 230, 246, 246, 246, 260, 260, 260, 269, 271, 271, 272, 272, 272, 273, 273, 273, 275, 275, 275, 277, 316, 316, 316, 330, 336, 336, 336, 455, 455, 455, 460, 460, 470, 470, 470, 473, 480, 480, 480], "ζ = 1/4*": [50, 50, 88, 116, 116, 124, 125, 125, 132, 132, 137, 154, 154, 154, 158, 164, 164, 168, 168, 168, 172, 172, 177, 177, 180, 181, 185, 185, 191, 191, 192, 193, 193, 194, 197, 197, 209, 209, 209, 212, 223, 223, 230, 237, 238, 238, 244, 250, 250, 252, 255, 255, 262, 262, 262, 267, 270, 270, 271, 272, 274, 274, 281, 281, 282, 315, 315, 316, 328, 330, 337, 337, 456, 457, 457, 461, 461, 469, 469, 470, 473, 478, 479, 479], "ζ = 1/2": [86, 86, 98, 98, 120, 127, 127, 132, 132, 136, 143, 148, 154, 154, 164, 164, 166, 166, 166, 168, 171, 171, 175, 179, 179, 188, 188, 189, 189, 190, 190, 191, 195, 195, 196, 196, 207, 212, 212, 214, 227, 227, 229, 231, 231, 231, 243, 244, 247, 247, 253, 253, 264, 264, 265, 265, 267, 268, 268, 270, 274, 274, 282, 282, 284, 313, 313, 317, 323, 326, 339, 339, 458, 459, 459, 464, 464, 465, 465, 469, 474, 474, 478, 478]}}, "density_of_states": {"bin_width_cm-1": 25, "percent_of_modes": [0, 0, 1, 2, 5, 7, 13, 17, 7, 9, 14, 5, 5, 3, 0, 0, 0, 0, 11, 3]}, "mean_frequency_cm-1": 248, "mean_frequency_by_element_cm-1": {"Ti": 234, "Ni": 179, "O": 442}, "debye_temperature_of_the_mean_frequency_K": 475, "widest_gap_cm-1": 111, "branch_groups": [{"branches": 72, "range_cm-1": [0, 344], "kinetic_energy_percent": {"Ti": 65, "Ni": 33}}, {"branches": 12, "range_cm-1": [455, 480], "kinetic_energy_percent": {"O": 90, "Ti": 10}}], "zero_point_energy_meV_per_atom": 46.1, "vibrational_free_energy_meV_per_atom": {"50 K": 46, "100 K": 44, "200 K": 33, "298 K": 12, "600 K": -92, "1000 K": -288}, "vibrational_entropy_J_per_K_mol_atoms": {"50 K": 1.0, "100 K": 5.6, "200 K": 16.1, "298 K": 24.4, "600 K": 40.6, "1000 K": 53.1}, "isochoric_heat_capacity_J_per_K_mol_atoms": {"50 K": 3.0, "100 K": 10.9, "200 K": 19.0, "298 K": 21.9, "600 K": 24.1, "1000 K": 24.6}, "isochoric_specific_heat_at_298_K_J_per_g_K": 0.471, "mean_on_site_force_constant_N_per_m": {"Ti": 169, "Ni": 119, "O": 190}, "rms_displacement_along_one_axis_at_298_K_Å": {"Ti": 0.066, "Ni": 0.073, "O": 0.065}, "rms_displacement_along_one_axis_at_0_K_Å": {"Ti": 0.041, "Ni": 0.042, "O": 0.051}}, "structure": {"origin_choice": 2, "cell": {"a": 11.285}, "sites": [["Ti", "16c", 0, 0, 0], ["Ti", "48f", 0.4416, 0.125, 0.125], ["Ni", "32e", 0.207, 0.207, 0.207], ["O", "16d", 0.5, 0.5, 0.5]], "relaxed_in": "r²SCAN", "starting_structure": "a measured one from the Crystallography Open Database"}, "ground_state": {"method": "r²SCAN", "program": "dft", "energy_above_hull_meV_per_atom": 0, "magnetic_order": "ferromagnetic"}, "notes_on_the_results": {"notes": ["The zone's boundary is listed only where a wave doubles the cell. The softest mode there has 61% of its kinetic energy on Ni and 39% on Ti, and moves the atoms mostly across the wavevector.", "The forces are those of its calculated ferromagnetic order at 0 K."]}, "run_times": {"this_property": ["r²SCAN single point, 9 runs (28 atoms, 6×6×6 k-mesh, spin-polarised): 35 s to 6.8 min each on 16 vCPUs (AMD EPYC), summing to 38 min.", "r²SCAN single point, 17 runs (56 atoms, 108 k-points, spin-polarised): 37 to 52 min each on 16 vCPUs (AMD EPYC), summing to 12 h.", "phonopy, phonon spectrum and thermal properties from given force constants (28 atoms): 3 s on 4 vCPUs (AMD EPYC).", "phonopy, phonon density of states from given force constants (28 atoms): 2 s on 4 vCPUs (AMD EPYC).", "phonopy, phonon dispersion from given force constants (28 atoms): 2 s on 4 vCPUs (AMD EPYC).", "Together these used 203 vCPU-hours."]}}